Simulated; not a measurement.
{"formula": "FeSb2O6", "space_group": "P4_2/mnm", "property": "shifts of the vibrations at Γ with pressure", "method": {"name": "harmonic modes at Γ, from force constants by displacements in r²SCAN+U, in cells with 2% less and more volume, with the shape and atoms relaxed, in the same magnetic order", "program": "The DFT code, with our own scripts for the modes and their slopes", "known_error": "In our only test on a metal, Sb, the slope was nearly twice the measured one, while in 14 insulators without moments, half of 62 measured slopes, all under 10 cm⁻¹ per GPa, were met within 0.4."}, "notes": ["A Grüneisen parameter is −d ln ν/d ln V, and a slope is that times the frequency over the bulk modulus, both at zero pressure and 0 K.", "In our tests, two codes' Grüneisen parameters differed by up to 0.15 for lines above 170 cm⁻¹, and mostly by up to 0.4 for those from 90 to 150, and none under 90 was compared. For a line near 90 cm⁻¹ that pressure softens fast, they were −5.9 and −4.4.", "In our tests on 20 non-magnetic metals in r²SCAN, 1.5 times the k-points along each axis changed the highest line's Grüneisen parameter by 3% or less in 18, and by 10 and 14% in the other two.", "The magnetic order lowers the symmetry, and so splits some lines. Their means are given.", "The k-points can move a metal's low modes far: in our tests a denser mesh raised one by half in one metal, and made a large imaginary one real in another.", "The values leave out spin–orbit coupling.", "The remaining notes are on the crystal's structure and ground state.", "r²SCAN+U can choose the wrong magnetic order, or give one to a crystal that really has none."], "caution": "Some of these results are doubtful; see the notes after them.", "values": {"highest_mode_slope_cm-1_per_GPa": 6.3, "highest_mode_gruneisen_parameter": 1.59, "least_gruneisen_parameter_of_modes_from_50_cm-1": -5.7, "modes": [{"frequency_cm-1": 109, "symmetry": "Eg", "allowed_in": "Raman", "gruneisen_parameter": 0.5, "slope_cm-1_per_GPa": 0.3, "kinetic_energy_and_motion": "Sb 87%"}, {"frequency_cm-1": 116, "symmetry": "B1g", "allowed_in": "Raman", "gruneisen_parameter": -5.7, "slope_cm-1_per_GPa": -3.4, "kinetic_energy_and_motion": "O 100%"}, {"frequency_cm-1": 144, "symmetry": "Eu", "allowed_in": "infrared", "gruneisen_parameter": 0.5, "slope_cm-1_per_GPa": 0.4, "kinetic_energy_and_motion": "Fe 66%, Sb 26%"}, {"frequency_cm-1": 168, "symmetry": "B1u", "allowed_in": "neither Raman nor infrared", "gruneisen_parameter": 0.6, "slope_cm-1_per_GPa": 0.5, "kinetic_energy_and_motion": "Sb 67%, Fe 25%"}, {"frequency_cm-1": 178, "symmetry": "A1u", "allowed_in": "neither Raman nor infrared", "gruneisen_parameter": -1.33, "slope_cm-1_per_GPa": -1.2, "kinetic_energy_and_motion": "O 100%"}, {"frequency_cm-1": 216, "symmetry": "Eu", "allowed_in": "infrared", "gruneisen_parameter": 1.92, "slope_cm-1_per_GPa": 2.1, "kinetic_energy_and_motion": "Fe 79%"}, {"frequency_cm-1": 233, "symmetry": "Eg", "allowed_in": "Raman", "gruneisen_parameter": 0.04, "slope_cm-1_per_GPa": 0.1, "kinetic_energy_and_motion": "Sb 57%, O 43%"}, {"frequency_cm-1": 245, "symmetry": "A2g", "allowed_in": "neither Raman nor infrared", "gruneisen_parameter": -0.19, "slope_cm-1_per_GPa": -0.2, "kinetic_energy_and_motion": "O 100%"}, {"frequency_cm-1": 246, "symmetry": "B2g", "allowed_in": "Raman", "gruneisen_parameter": 1.23, "slope_cm-1_per_GPa": 1.6, "kinetic_energy_and_motion": "Sb 79%, O 21%"}, {"frequency_cm-1": 265, "symmetry": "Eu", "allowed_in": "infrared", "gruneisen_parameter": 0.43, "slope_cm-1_per_GPa": 0.6, "kinetic_energy_and_motion": "O 68%, Sb 21%"}, {"frequency_cm-1": 272, "symmetry": "B1u", "allowed_in": "neither Raman nor infrared", "gruneisen_parameter": 1.17, "slope_cm-1_per_GPa": 1.6, "kinetic_energy_and_motion": "Fe 65%, Sb 22%"}, {"frequency_cm-1": 274, "symmetry": "Eu", "allowed_in": "infrared", "gruneisen_parameter": 0.86, "slope_cm-1_per_GPa": 1.2, "kinetic_energy_and_motion": "O 68%, Sb 18%"}, {"frequency_cm-1": 280, "symmetry": "Eg", "allowed_in": "Raman", "gruneisen_parameter": 0.86, "slope_cm-1_per_GPa": 1.2, "kinetic_energy_and_motion": "O 55%, Sb 45%"}, {"frequency_cm-1": 285, "symmetry": "A2u", "allowed_in": "infrared", "gruneisen_parameter": 1.41, "slope_cm-1_per_GPa": 2.1, "kinetic_energy_and_motion": "Fe 83%, Sb 16%"}, {"frequency_cm-1": 302, "symmetry": "B1g", "allowed_in": "Raman", "gruneisen_parameter": 0.5, "slope_cm-1_per_GPa": 0.8, "kinetic_energy_and_motion": "O 100%"}, {"frequency_cm-1": 309, "symmetry": "A1g", "allowed_in": "Raman", "gruneisen_parameter": 0.77, "slope_cm-1_per_GPa": 1.2, "kinetic_energy_and_motion": "Sb 98%"}, {"frequency_cm-1": 313, "symmetry": "Eu", "allowed_in": "infrared", "gruneisen_parameter": 1.04, "slope_cm-1_per_GPa": 1.7, "kinetic_energy_and_motion": "Sb 45%, O 42%"}, {"frequency_cm-1": 383, "symmetry": "B2u", "allowed_in": "neither Raman nor infrared", "gruneisen_parameter": 0.49, "slope_cm-1_per_GPa": 1.0, "kinetic_energy_and_motion": "O 100%"}, {"frequency_cm-1": 398, "symmetry": "A2g", "allowed_in": "neither Raman nor infrared", "gruneisen_parameter": 0.59, "slope_cm-1_per_GPa": 1.2, "kinetic_energy_and_motion": "O 100%"}, {"frequency_cm-1": 446, "symmetry": "A2u", "allowed_in": "infrared", "gruneisen_parameter": 1.5, "slope_cm-1_per_GPa": 3.5, "kinetic_energy_and_motion": "O 77%, Sb 20%; stretches Sb–O and Fe–O"}, {"frequency_cm-1": 452, "symmetry": "Eg", "allowed_in": "Raman", "gruneisen_parameter": 1.57, "slope_cm-1_per_GPa": 3.7, "kinetic_energy_and_motion": "O 96%; stretches Fe–O and Sb–O"}, {"frequency_cm-1": 477, "symmetry": "Eu", "allowed_in": "infrared", "gruneisen_parameter": 1.65, "slope_cm-1_per_GPa": 4.0, "kinetic_energy_and_motion": "O 93%; stretches Fe–O"}, {"frequency_cm-1": 490, "symmetry": "A1g", "allowed_in": "Raman", "gruneisen_parameter": 1.78, "slope_cm-1_per_GPa": 4.5, "kinetic_energy_and_motion": "O 99%; stretches Fe–O"}, {"frequency_cm-1": 493, "symmetry": "B1u", "allowed_in": "neither Raman nor infrared", "gruneisen_parameter": 1.78, "slope_cm-1_per_GPa": 4.5, "kinetic_energy_and_motion": "O 92%; stretches Fe–O"}, {"frequency_cm-1": 532, "symmetry": "Eg", "allowed_in": "Raman", "gruneisen_parameter": 1.38, "slope_cm-1_per_GPa": 3.8, "kinetic_energy_and_motion": "O 98%; stretches Sb–O"}, {"frequency_cm-1": 557, "symmetry": "Eu", "allowed_in": "infrared", "gruneisen_parameter": 1.78, "slope_cm-1_per_GPa": 5.1, "kinetic_energy_and_motion": "O 92%; stretches Fe–O and Sb–O"}, {"frequency_cm-1": 561, "symmetry": "B2g", "allowed_in": "Raman", "gruneisen_parameter": 1.48, "slope_cm-1_per_GPa": 4.3, "kinetic_energy_and_motion": "O 86%; stretches Fe–O"}, {"frequency_cm-1": 585, "symmetry": "A2u", "allowed_in": "infrared", "gruneisen_parameter": 1.28, "slope_cm-1_per_GPa": 3.8, "kinetic_energy_and_motion": "O 99%; stretches Sb–O"}, {"frequency_cm-1": 628, "symmetry": "A1g", "allowed_in": "Raman", "gruneisen_parameter": 1.9, "slope_cm-1_per_GPa": 6.1, "kinetic_energy_and_motion": "O 100%; stretches Sb–O"}, {"frequency_cm-1": 635, "symmetry": "B1u", "allowed_in": "neither Raman nor infrared", "gruneisen_parameter": 1.33, "slope_cm-1_per_GPa": 4.4, "kinetic_energy_and_motion": "O 93%; stretches Sb–O"}, {"frequency_cm-1": 637, "symmetry": "Eg", "allowed_in": "Raman", "gruneisen_parameter": 2.03, "slope_cm-1_per_GPa": 6.7, "kinetic_energy_and_motion": "O 94%; stretches Sb–O"}, {"frequency_cm-1": 648, "symmetry": "Eu", "allowed_in": "infrared", "gruneisen_parameter": 1.94, "slope_cm-1_per_GPa": 6.5, "kinetic_energy_and_motion": "O 95%; stretches Sb–O"}, {"frequency_cm-1": 660, "symmetry": "B1u", "allowed_in": "neither Raman nor infrared", "gruneisen_parameter": 1.7, "slope_cm-1_per_GPa": 5.8, "kinetic_energy_and_motion": "O 93%; stretches Sb–O"}, {"frequency_cm-1": 701, "symmetry": "B2g", "allowed_in": "Raman", "gruneisen_parameter": 1.3, "slope_cm-1_per_GPa": 4.7, "kinetic_energy_and_motion": "O 96%; stretches Sb–O and Fe–O"}, {"frequency_cm-1": 709, "symmetry": "A1g", "allowed_in": "Raman", "gruneisen_parameter": 1.37, "slope_cm-1_per_GPa": 5.0, "kinetic_energy_and_motion": "O 99%; stretches Sb–O and Fe–O"}, {"frequency_cm-1": 764, "symmetry": "A2u", "allowed_in": "infrared", "gruneisen_parameter": 1.64, "slope_cm-1_per_GPa": 6.4, "kinetic_energy_and_motion": "O 99%; stretches Sb–O"}, {"frequency_cm-1": 777, "symmetry": "B2g", "allowed_in": "Raman", "gruneisen_parameter": 1.59, "slope_cm-1_per_GPa": 6.3, "kinetic_energy_and_motion": "O 97%; stretches Sb–O"}], "bulk_modulus_GPa": 194, "percent_change_of_axes_for_1_percent_of_volume": {"a": 0.4, "c": 0.2}}, "structure": {"cell": {"a": 4.688, "c": 9.388}, "sites": [["Fe", "2a", 0, 0, 0], ["Sb", "4e", 0, 0, 0.3322], ["O", "4f", 0.3119, 0.3119, 0], ["O", "8j", 0.2999, 0.2999, 0.3254]], "relaxed_in": "r²SCAN+U (U = 2.5 eV on Fe)", "starting_structure": "a calculated one from the Materials Project"}, "ground_state": {"method": "r²SCAN+U", "program": "dft", "energy_above_hull_meV_per_atom": 0, "magnetic_order": "antiferromagnetic", "kind_of_order_is_decided_in_this_method": false}, "notes_on_the_results": {"notes": ["If it's really a metal, free electrons largely hide the infrared lines.", "A separate calculation of its harmonic spectrum, by frozen waves, found no imaginary mode at its own wavevectors.", "The remaining notes are on the crystal's structure and ground state.", "The magnetic order is undecided, since the lowest states are too close to rank with confidence.", "The crystal comes out as a metal with its U, which suits insulators: a U favours moments, and an order of charges or orbitals that would open a gap can be missed."]}, "run_times": {"this_property": ["r²SCAN+U relaxation in a fixed cell, 6 runs (36 atoms, 224 k-points, spin-polarised): from 2.3 min (2 steps) to 4.5 min (5 steps) on 16 vCPUs (AMD EPYC), summing to 20 min.", "r²SCAN+U finite-difference Γ-point phonons with their ground state, 3 runs (36 atoms, 224 k-points, spin-polarised): 2.8 to 3.2 h each on 32 vCPUs, summing to 8.8 h.", "Together these used 288 vCPU-hours."]}}